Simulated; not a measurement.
{"step": "SiBr2Cl2* → SiBrCl2* + Br*", "face": "NbSi₂(10-12)", "about": "Part of a network of reactions for the thermal atomic layer deposition of NbSi2 on itself. The slab was cut from the crystal at rev-vdW-DF2's lattice (a = 4.810, c = 6.607 Å), and is 7.6 Å thick, with its lowest 52% of atoms held and Si outermost. In rev-vdW-DF2 it had the lowest surface energy, by only 1 to 3%, of 24 endings of 6 low-index faces that aren't polar, each in its smallest cell, at chemical potentials midway between those of the film's equilibria with its two neighbouring solids. In rev-vdW-DF2's tests of this slab with Cl, CO and an adatom, a finer k-mesh than the energies' moved an energy of adsorption by up to 0.006 eV (0.5%), a wider cell (where the site was the same) by 0.01 eV (1.0%), and more held layers by 0.03 eV (2.5%), where the percentages are of those energies' mean size.", "method": "Plane-wave PAW DFT in our DFT code. rev-vdW-DF2 made the structures and vibrations, from starts that learned potentials proposed, and r²SCAN+rVV10, optB88-vdW and RPBE are single points on those structures. optB88-vdW is close kin to rev-vdW-DF2, so their agreement shows little, and RPBE has no dispersion, so it binds large fragments too weakly. A star marks what is adsorbed. Each fragment is alone in its cell on a clean face, where a film that grows is crowded and rough. Energies are electronic, with no zero-point energy unless they say so. The slab is Nb27Si60, with its lowest 45 atoms held, in a cell of 1.53 nm² by 25 Å, with a dipole correction. Its k-mesh is 2×2 shifted for structures and 3×3 shifted for energies, which are extrapolated from a Gaussian smearing of 0.2 eV. Each energy had a search for lower electronic states. rev-vdW-DF2's also tested for a magnet, and the other methods have spin only where it found one. Wavenumbers are with the slab held still, so by the reduced mass the stretch of a bond to one of its atoms is too low, by up to about half where that atom is much the lighter. Reactants and products are each at their lowest found, and apart, from runs that aren't among those timed here. For a metal complex that any cycle doses, a whole silane, H2, O2, O3 and N2O, that is only among the forms in which it lands from the gas. Free molecules and solids were relaxed in rev-vdW-DF2 too, in cells and meshes of their own, and each method has one cutoff for them and the slab. Atoms count as bonded within 1.22 times the sum of their covalent radii plus 0.1 Å, and hollows of different stacking aren't told apart.", "search": "The learned potential PET-MAD began 18 scans and 40 guesses with the bonds half made, and refined the lowest, which it also tried at 24 other places. Another learned potential climbed from 32 copies of the lowest tops. DFT tried 4 of the lowest paths, and a lower one may exist. Moves between sites and conformers are taken to be faster than the step. One calculator jumped between all these structures, which is the likely cause of any warning on its trajectory's energy.", "known_errors": ["Against 15 barriers of small molecules on Ru, Rh, Ir and NiAl, derived from measurements (three are those of functionals that match molecular beams, one of them RPBE), the mean absolute error was 0.41 eV (46% of the mean size) in rev-vdW-DF2, 0.50 (55%) in r²SCAN+rVV10, 0.35 (39%) in optB88-vdW and 0.16 (18%) in RPBE. On average rev-vdW-DF2 put the 7 from the gas 0.56 eV (77%) too low, the 5 splittings on the surface 0.29 eV (31%) too low and the 3 recombinations 0.28 eV (22%) too high. In rev-vdW-DF2, 29 differences between them of over 0.2 eV (0.87 on average) were 58% off, and 86% had the right sign. So rev-vdW-DF2 missed our pass mark (0.2 eV and 25%, with differences under 50% off and 85% right in sign). RPBE met it. Trends between faces are barely tested. No measured case had a halogen, a precursor or a large ligand, or was on Mo or a silicide.", "A random 162 steps were searched again on PET-MAD alone, about three times as hard and from another seed. In rev-vdW-DF2 its top was over 0.1 eV lower (about 14% of a typical barrier) in 24, and that much higher in 11. Only 10 of the lower ones were converged saddles that lead to the products, and those were at most 0.5 eV lower.", "As a test of the program alone, VASP made r²SCAN+rVV10 single points on the same structures for 1099 steps of smaller fragments without spin. Its barriers differed from our DFT code's by a mean 0.004 eV (0.6% of their mean size), and by at most 0.03."], "outcome": "The top is a saddle that was converged on DFT's forces, with a negative curvature along its mode. DFT relaxations from its two sides gave the structures before and after it. Those could stop at 0.05 eV/Å, so either may be a shelf and no true minimum.", "top_above_the_reactants_eV": {"rev-vdW-DF2": 0.3, "r²SCAN+rVV10": 0.4, "optB88-vdW": 0.35, "RPBE": 0.58, "range": "0.28 eV, 69% of their mean size (0.10 eV without RPBE)"}, "top_above_the_free_molecule_eV": {"rev-vdW-DF2": -0.17, "r²SCAN+rVV10": -0.08, "optB88-vdW": -0.23, "RPBE": 0.83, "range": "1.06 eV, 324% of their mean size (0.15 eV without RPBE)", "signs": "differ, but only by RPBE's"}, "reaction_energy_eV": {"rev-vdW-DF2": -1.46, "r²SCAN+rVV10": -1.39, "optB88-vdW": -1.32, "RPBE": -0.88, "range": "0.58 eV, 46% of their mean size (0.14 eV without RPBE)", "signs": "agree"}, "rates": {"about": "By transition-state theory, at kT/h over the highest in free energy of the top and the two sides, with no tunnelling, diffusion or count of equivalent paths. Where two fragments meet, a constant is per site, and is to be multiplied by both coverages. The adsorbate's atoms vibrate harmonically on a rigid slab, with imaginary modes and those under 50 cm⁻¹ raised to that, which understates the entropy of what is loosely bound.", "°C": [200, 300, 400], "forward": {"rev-vdW-DF2_zero_point_change_to_the_top_eV": -0.02, "rev-vdW-DF2_prefactor_over_the_top_at_300_°C_per_s": "2.8e+12", "log10_rate_constant_per_s": {"rev-vdW-DF2": [9.4, 10.0, 10.4], "r²SCAN+rVV10": [8.4, 9.1, 9.7], "optB88-vdW": [8.9, 9.5, 10.0], "RPBE": [6.4, 7.5, 8.3], "range": [3.0, 2.5, 2.1], "range_without_RPBE": [1.0, 0.9, 0.7]}}, "backward": {"rev-vdW-DF2_zero_point_change_to_the_top_eV": 0.0, "rev-vdW-DF2_prefactor_over_the_top_at_300_°C_per_s": "2.9e+12", "log10_rate_constant_per_s": {"rev-vdW-DF2": [-6.4, -3.1, -0.8], "r²SCAN+rVV10": [-6.7, -3.3, -1.0], "optB88-vdW": [-5.4, -2.3, -0.1], "RPBE": [-3.2, -0.5, 1.5], "range": [3.5, 2.8, 2.5], "range_without_RPBE": [1.3, 1.0, 0.9]}}, "from_the_gas": {"about": "Of an ideal gas that is trapped at every collision, and then either leaves or takes this step, on 15 sites a nm².", "collisions_per_site_and_s_at_10_Pa": [5000.0, 4600.0, 4200.0], "log10_chance_per_collision": {"rev-vdW-DF2": [-3.2, -3.3, -3.3], "r²SCAN+rVV10": [-4.1, -4.1, -4.0], "optB88-vdW": [-2.5, -2.7, -2.8], "RPBE": [-13.8, -12.1, -10.8], "range": [11.3, 9.4, 8.0], "range_without_RPBE": [1.6, 1.4, 1.2]}}}, "in_rev-vdW-DF2": {"apart": {"SiBr2Cl2*": "no bond to the slab", "Br*": "Br to 1 Nb and 1 Si", "SiBrCl2*": "Si to 1 Nb; Br to 1 Nb"}, "along_the_path": {"before": {"eV_against_the_top_on_the_structures_mesh": -0.25, "parting_Si2–Br5_Å": 2.23, "bonded": "no bond to the slab"}, "top": {"eV_against_the_top_on_the_structures_mesh": 0.0, "parting_Si2–Br5_Å": 2.36, "bonded": "Br to 1 Nb"}, "after": {"eV_against_the_top_on_the_structures_mesh": -1.09, "parting_Si2–Br5_Å": 3.7, "bonded": "Si to 1 Si; Br to 1 Nb and 1 Si"}}, "at_the_top": {"bonds_to_the_slab_Å": {"Br5–Nb(s)": [2.87]}, "own_bonds_Å": {"Cl1–Si2": 2.08, "Si2–Cl3": 2.07, "Si2–Br4": 2.24, "Si2–Br5": 2.36}, "bader_charge_e": -0.23, "bader_charges_e": {"Cl1": -0.71, "Si2": 2.36, "Cl3": -0.72, "Br4": -0.6, "Br5": -0.55}, "work_function_eV": {"clean": 4.98, "with_it": 5.14}, "d_band_centre_of_the_bonded_atoms_when_clean_eV": 0.64, "largest_move_of_a_slab_atom_Å": 0.14, "wavenumbers_cm-1": "80i 16 28 40 49 57 86 110 125 155 167 237 400 473 524", "structure_Å": "Cl1 0.00 0.00 4.95; Si2 0.24 -0.48 2.94; Cl3 -1.12 -2.01 2.68; Br4 2.41 -1.06 2.89; Br5 -0.47 1.62 2.12; Nb(s) -0.97 1.19 -0.66"}}, "notes": ["SiBr2Cl2* is taken as it lands from the gas, with no full bond from its Si to the slab. A form with one may be much lower, and may be the one in which it lands on another face.", "In RPBE the reactant lies above the free molecule at this structure, so that method's rates here mean little."], "run_times": ["a search for a fragment's poses with the learned potential PET-MAD (92 atoms): 877 s on 16 vCPUs (Intel Xeon).", "a search for a step's saddles with the learned potential PET-MAD (92 atoms): 1,130 s on 16 vCPUs (AMD EPYC).", "rev-vdW-DF2 search for a saddle and its ends in our DFT code, with the learned potential PET-MAD choosing the steps, 2 runs (92 atoms): 543 to 661 s each on 16 vCPUs (AMD EPYC, Intel Xeon).", "rev-vdW-DF2 relaxation of a slab in our DFT code (87 atoms): 33 s on 16 vCPUs (AMD EPYC).", "rev-vdW-DF2 single point on a slab in our DFT code, with a search for lower electronic states, 3 runs (87 to 92 atoms): 16 to 175 s each on 16 vCPUs (AMD EPYC).", "r²SCAN+rVV10 single point on a slab in our DFT code, with a search for lower electronic states, 2 runs (87 to 92 atoms): 89 to 207 s each on 16 vCPUs (AMD EPYC, Intel Xeon).", "optB88-vdW single point on a slab in our DFT code, with a search for lower electronic states, 2 runs (87 to 92 atoms): 48 to 61 s each on 16 vCPUs (AMD EPYC).", "RPBE single point on a slab in our DFT code, with a search for lower electronic states, 2 runs (87 to 92 atoms): 24 to 28 s each on 16 vCPUs (AMD EPYC).", "searches for saddles and their ends with a learned potential, and not DFT (92 atoms): 40 s on one shared H100.", "rev-vdW-DF2 force constants of an adsorbate by finite differences in our DFT code (92 atoms): 646 s on 16 vCPUs (Intel Xeon)."]}